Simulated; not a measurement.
{"formula": "Ag3CuF6", "space_group": "P-1", "property": "magnetic ground state among collinear orders", "method": {"name": "r²SCAN+U (U = 3 eV on Cu)", "program": "dft", "known_error": "It can choose the wrong order, or give one to a crystal that really has none, and on three antiferromagnets of divalent Cu in our tests, r²SCAN with a U made the strongest coupling 1.3 to 1.9 times the measured one. Its competing phases and elements may have used any of our builds. Put on one zero, their energies agreed within 0.13 meV per atom in nine of ten, but about one magnetic run in fifty ended in another state."}, "notes": ["The moments are spins alone, and a site's is that within a sphere whose radius is about 0.4 of its atom's shortest bond.", "A label such as Ag2 counts that element's sites, in the structure's order.", "Where Cu is beyond divalent, the gap and the moments can be false: r²SCAN with a U gave both to LaCuO₃, whose films are paramagnetic metals (Wang et al., arXiv:2504.07369, 2025).", "With a U, an order of the d orbitals can distort a crystal far more than it really does."], "caution": "Some of these results are doubtful; see the notes after them.", "values": {"magnetic_order": "antiferromagnetic", "kind_of_order_is_decided_in_this_method": true, "net_moment_μB_per_formula_unit": 0.0, "site_moments_μB": {"Ag2": [0.46, -0.46], "Cu1": [0.81, -0.81], "Cu2": [0.83, -0.83], "F6": [0.06, -0.06], "F4": [0.12, -0.12], "F3": [0.03, -0.03], "F2": [0.1, -0.1], "F1": [0.06, -0.06], "F5": [0.12, -0.12]}, "list_of_orders": [{"order": "the ground state's order (spins opposed in all of the Ag2–Ag2 pairs at 2.97 Å, none at 3.08 Å, none of the Ag2–Cu1 pairs at 3.28 Å, none at 4.10 Å and none of the Ag2–Cu2 pairs at 4.10 Å)", "energy_meV_per_magnetic_atom": -1.5}, {"order": "spins opposed in all of the Ag2–Ag2 pairs at 2.97 Å, all at 3.08 Å, all of the Ag2–Cu1 pairs at 3.28 Å, none at 4.10 Å and none of the Ag2–Cu2 pairs at 4.10 Å", "energy_meV_per_magnetic_atom": -1.0}, {"order": "spins opposed in none of the Ag2–Ag2 pairs at 2.97 Å, all at 3.08 Å, all of the Ag2–Cu1 pairs at 3.28 Å, none at 4.10 Å and none of the Ag2–Cu2 pairs at 4.10 Å", "energy_meV_per_magnetic_atom": -0.9}, {"order": "parallel spins", "energy_meV_per_magnetic_atom": 0}, {"order": "spins opposed in none of the Ag2–Ag2 pairs at 2.97 Å, none at 3.08 Å, all of the Ag2–Cu1 pairs at 3.28 Å, all at 4.10 Å and all of the Ag2–Cu2 pairs at 4.10 Å", "energy_meV_per_magnetic_atom": 11.7}]}, "structure": {"cell": {"a": 5.864, "b": 6.752, "c": 6.937, "alpha": 91.83, "beta": 90.34, "gamma": 104.37}, "sites": [["Ag", "2i", 0.0306, 0.7698, 0.4301], ["Ag", "2i", 0.2525, 0.4897, 0.0526], ["Ag", "2i", 0.4661, 0.9561, 0.7545], ["Cu", "1a", 0, 0, 0], ["Cu", "1h", 0.5, 0.5, 0.5], ["F", "2i", 0.0452, 0.9396, 0.7388], ["F", "2i", 0.1745, 0.7767, 0.0977], ["F", "2i", 0.205, 0.4789, 0.3563], ["F", "2i", 0.3038, 0.5355, 0.7579], ["F", "2i", 0.3206, 0.193, 0.0077], ["F", "2i", 0.4219, 0.2116, 0.5236]], "relaxed_in": "r²SCAN+U (U = 3 eV on Cu)", "starting_structure": "a calculated one from the Alexandria database"}, "ground_state": {"method": "r²SCAN+U", "program": "dft", "energy_above_hull_meV_per_atom": 23}, "notes_on_the_results": {"notes": ["By their coarse meshes of k-points, the list's energies can be several meV off.", "The crystal's relaxation began in space group R-3 with 20 atoms in the primitive cell, and didn't keep that symmetry.", "Another structure of this formula, one from OQMD in space group P2_1/c, lies 11 meV per atom below the crystal.", "Spins are opposed in all of the Ag2–Ag2 pairs at 2.97 Å and in none at 3.08 Å. The spins form (101) layers 1.3 to 1.7 Å apart, three up and three down. The pairs that F bridges at over 140° are Ag–F–Cu at 4.10 Å (149°), all parallel.", "This is the lowest state found from 26 collinear starts. The list's distances and energies, per magnetic atom, are from rougher runs with fewer k-points, on the structure relaxed from parallel spins. With the full k-points, and relaxed only where that promised a gain, this state lies 1.5 meV per magnetic atom below parallel spins. Relaxing this order promised next to no gain, so its structure is the one to which the parallel start relaxed. The list leaves out further states, from +2.8 up. The atoms that count as magnetic here are 1/3 of the Ag and all of the Cu.", "The electrons with a U may settle in several states, and this is the lowest that a search found in this cell. The orbitals with a U have less symmetry than the starting structure, and the atoms were free to follow.", "The crystal has moments on Ag, which has no U, and in our tests on such compounds the gap in r²SCAN+U was typically a third of HSE06's."]}}